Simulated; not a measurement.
{"formula": "Mg3Mn2Si4O14", "space_group": "C2/c", "property": "effective masses", "method": {"name": "r²SCAN+U without spin–orbit coupling or phonons, as the bare bands' conductivity masses, averaged over each edge's carriers at 300 K", "program": "The DFT code and BoltzTraP2 26.3.1"}, "notes": ["A carrier's mass is the harmonic mean over directions.", "The distance to the next band is the least at one k-point, among the states within 0.1 eV of the edge.", "A density-of-states mass is that of one band with both spins which would hold as many carriers.", "The moments are held in their order, which a real crystal may have lost at 300 K. Another order, even of nearly the same energy, can halve or double a heavy mass.", "These masses can depend strongly on the U, and with the same U two codes differed by a quarter in one of our tests. Real carriers in such a crystal may hop as small polarons, which are left out.", "Coordinates of k are in the reciprocal axes of the conventional cell.", "The remaining notes are on the crystal's structure and ground state.", "In our tests on oxides, the gap in r²SCAN with a U missed measured ones by 0.5 eV on average, and was about as often too wide as too narrow.", "r²SCAN+U can choose the wrong magnetic order, or give one to a crystal that really has none."], "caution": "Some of these results are doubtful; see the notes after them.", "values": {"electron_mass_mₑ": 10, "electron_masses_by_direction_mₑ": {"at 5° from c": 5.0, "along b": 22, "at 5° from the normal to the bc plane": 22}, "electron_density_of_states_mass_mₑ": 5.0, "effective_density_of_conduction_states_at_300_K_per_cm3": 2.8e+20, "conduction_bottom_at": "Γ", "distance_to_the_next_conduction_band_of_its_spin_eV": 0.02, "distance_to_the_conduction_bottom_of_the_other_spin_eV": 1.18, "hole_mass_mₑ": 25, "hole_masses_by_direction_mₑ": {"at 13° from [10−1]": 16, "at 21° from [101]": 27, "along b": 49}, "hole_density_of_states_mass_mₑ": 8.2, "effective_density_of_valence_states_at_300_K_per_cm3": 5.9e+20, "valence_top_at": "zone-boundary point k = (0.5, 0.5, 0)", "distance_to_the_next_valence_band_of_its_spin_eV": 0.0, "distance_to_the_valence_top_of_the_other_spin_eV": 0.57}, "structure": {"cell": {"a": 16.898, "b": 7.555, "c": 9.869, "beta": 124.35}, "sites": [["Mg", "4e", 0, 0.3918, 0.25], ["Mg", "8f", 0.1667, 0.0942, 0.3855], ["Mn", "4a", 0, 0, 0], ["Mn", "4e", 0, 0.7881, 0.25], ["Si", "8f", 0.1182, 0.3683, 0.1045], ["Si", "8f", 0.1847, 0.2638, 0.7032], ["O", "8f", 0.0467, 0.4102, 0.9107], ["O", "8f", 0.0707, 0.0409, 0.912], ["O", "8f", 0.0709, 0.2445, 0.1773], ["O", "8f", 0.1119, 0.1151, 0.6932], ["O", "8f", 0.1514, 0.4582, 0.7244], ["O", "8f", 0.1989, 0.2781, 0.5563], ["O", "8f", 0.2135, 0.2839, 0.1268]], "relaxed_in": "r²SCAN+U (U = 1.7 eV on Mn)", "starting_structure": "a calculated one from the Materials Project"}, "ground_state": {"method": "r²SCAN+U", "program": "dft", "energy_above_hull_meV_per_atom": 76, "magnetic_order": "ferromagnetic", "kind_of_order_is_decided_in_this_method": false}, "notes_on_the_results": {"notes": ["The remaining notes are on the crystal's structure and ground state.", "The magnetic order is undecided, since the lowest states are too close to rank with confidence.", "The gap depends on the order: in r²SCAN+U and on the same k-points, another state, with opposed spins and no net moment, has a gap that is 0.05 eV wider."], "on_the_method": {"known_error": "We have no test on magnets or on bands as narrow as its electrons' and holes', whose masses depend strongly on the functional and the U, and whose real carriers often hop as small polarons."}}, "run_times": {"this_property": ["r²SCAN+U single point with band energies, 7 runs (46 atoms, 128 k-points, spin-polarised): from 77 s (bands at 36 k-points) to 2.6 min (bands at 160 k-points) on 16 vCPUs (AMD EPYC), summing to 14 min.", "BoltzTraP2, band interpolation and Boltzmann transport (46 atoms, 10 bands, 308 irreducible k-points): 5 s on 4 vCPUs (AMD EPYC).", "Together these used 3.9 vCPU-hours."]}}